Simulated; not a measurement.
{"material": "monolayer GeS on In(101)", "family": "contacts to monolayer semiconductors", "design": {"channel": "GeS", "contact": "In", "face": null}, "system": "monolayer GeS on In(101)", "channel": "GeS", "contact": "In", "contact_structure": "body-centred tetragonal", "contact_face": "(101)", "method": "One unstrained sheet on a slab of the contact, relaxed in r²SCAN+rVV10 by our DFT code, with 0.1 eV of Gaussian smearing, from a structure that the learned potential PET-MAD had chosen and relaxed. The free sheet's HSE06 band edges, with spin–orbit shifts from r²SCAN in VASP, are placed by the electrostatic potential at the sheet's innermost atoms. The values are the cells' weighted mean.", "check_against_measurements": {"summary": "Against published spectra of 18 monolayers on clean conductors (such as those of Bruix et al.), hole barriers were 0.20 eV off (root mean square, and 0.64 at worst), and the change from one channel to another 0.13 eV off, while three monolayer transistors' electron barriers (Xing et al. and Liu et al.) were 0.16 to 0.63 eV under the calculated ones. The change from one contact to another is much less sure: in those spectra it was 0.23 eV off, no better than predicting no change (0.20), and in devices, mostly of thicker flakes that were calculated as one sheet, it was 0.34 eV off against 0.42, a gain that rests on one laboratory's series, with only 5 of 14 large calculated changes measured at half their size or more. One more measured contact gave no result, as its relaxation didn't settle. A later comparison, with one spectrum each of MoSSe, WSSe, PtTe₂, phosphorene, arsenene and PbI₂ (such as that of Sakano et al.), was worse: their hole barriers were 0.38 eV off (0.73 for phosphorene), and a change of channel 0.41 eV, against 0.73 for predicting none. Beyond those, only the dichalcogenides of Mo and W, PtSe₂, InSe and GaSe were compared. The other properties, the metallic compounds and most of the other contacts weren't.", "properties": {"electron barrier": {"bar": "missed, with an error of 0.23 eV in a change of contact in spectra, against 0.20 for predicting no change, though it met the bar in devices and, over all the spectra, for a change of channel", "least_change_taken_as_resolved": "0.45 eV"}, "hole barrier": {"bar": "missed, with an error of 0.23 eV in a change of contact in spectra, against 0.20 for predicting no change, though it met the bar in devices and, over all the spectra, for a change of channel", "least_change_taken_as_resolved": "0.45 eV"}}, "failed": {"a barrier's change between two contacts, against spectra": "an error in a change of 0.23 eV, against a bar of 0.40 and 0.20 for predicting no change, though it beat that against devices"}}, "limits": "This is an ideal, clean and static contact to an undoped sheet, unlike a metal that is evaporated straight onto one. The free sheet's edges are moved rigidly, which leaves out the contact's screening of the gap and the mixing of their states. Barriers read from transistors can be far lower. Only pure Fe, Co and Ni have spin, and no charge density wave is looked for, though a contact's free top layer can relax into one. The sheet can shift one thin slab's work function by up to about 0.3 eV.", "definitions": "The electron barrier is the sheet's conduction edge less the Fermi level, and the hole barrier the Fermi level less its valence edge. The spacing is between the two facing planes of atoms. The work of separation parts the two without letting either relax.", "free_sheet": {"structure": "puckered", "lattice_A": [3.532, 4.607], "ionisation_energy_eV": 5.555, "electron_affinity_eV": 3.155}, "values": {"electron_barrier_eV": 0.852, "hole_barrier_eV": 1.547, "work_function_of_slab_underside_eV": 3.949, "vacuum_level_change_on_adding_sheet_eV": 0.187, "rigid_work_of_separation_J_per_m2": 0.49, "spacing_between_outer_planes_A": 3.059}, "cells": [{"contact_thickness": "4 planes", "contact_strains": [-0.0008, -0.0216], "area_A2": 65.09, "weight": 0.5, "values": {"electron_barrier_eV": 0.842, "hole_barrier_eV": 1.557, "work_function_of_slab_underside_eV": 3.908, "vacuum_level_change_on_adding_sheet_eV": 0.223, "rigid_work_of_separation_J_per_m2": 0.502, "spacing_between_outer_planes_A": 3.036}, "largest_force_eV_per_A": 0.035, "structure_from_learned_potential": {"cell_A": [[3.532, 4.607, 0.0], [-10.597, 4.607, 0.0], [0.0, 0.0, 27.912]], "symbols": ["Ge", "Ge", "S", "S", "Ge", "Ge", "S", "S", "Ge", "Ge", "S", "S", "Ge", "Ge", "S", "S", "In", "In", "In", "In", "In", "In", "In", "In", "In", "In", "In", "In", "In", "In", "In", "In", "In", "In", "In", "In", "In", "In", "In", "In", "In", "In", "In", "In"], "positions_A": [[-13.21, 12.804, 18.205], [-11.479, 15.167, 20.858], [-13.221, 13.542, 20.542], [-11.473, 15.817, 18.494], [-9.677, 12.79, 18.27], [-7.913, 15.151, 20.897], [-9.697, 13.577, 20.565], [-7.916, 15.807, 18.547], [-6.206, 8.193, 18.242], [-4.404, 10.508, 20.888], [-6.182, 8.919, 20.565], [-4.406, 11.153, 18.539], [-6.176, 12.752, 18.236], [-4.421, 15.12, 20.912], [-6.175, 13.526, 20.568], [-4.42, 15.775, 18.569], [0.133, -0.062, 15.418], [0.55, 3.358, 15.256], [-2.602, 1.834, 15.048], [-2.188, 4.904, 15.574], [-5.337, 3.649, 15.244], [-4.642, 6.851, 15.128], [-7.662, 5.877, 15.159], [-9.561, 5.958, 12.443], [1.541, 4.642, 12.443], [-1.487, 3.326, 12.443], [-4.514, 2.01, 12.443], [-4.01, 5.3, 12.443], [-7.038, 3.984, 12.443], [-6.533, 7.275, 12.443], [2.073, 2.704, 9.747], [-0.955, 1.387, 9.747], [-0.45, 4.678, 9.747], [-3.478, 3.362, 9.747], [-2.973, 6.652, 9.747], [-6.001, 5.336, 9.747], [-9.029, 4.02, 9.747], [-7.488, 8.662, 7.0], [0.082, 2.739, 7.0], [-2.946, 1.423, 7.0], [-2.441, 4.713, 7.0], [-5.469, 3.397, 7.0], [-4.965, 6.688, 7.0], [-7.992, 5.372, 7.0]]}, "structure_after_dft": {"cell_A": [[3.532, 4.607, 0.0], [-10.597, 4.607, 0.0], [0.0, 0.0, 27.912]], "symbols": ["Ge", "Ge", "S", "S", "Ge", "Ge", "S", "S", "Ge", "Ge", "S", "S", "Ge", "Ge", "S", "S", "In", "In", "In", "In", "In", "In", "In", "In", "In", "In", "In", "In", "In", "In", "In", "In", "In", "In", "In", "In", "In", "In", "In", "In", "In", "In", "In", "In"], "positions_A": [[-13.215, 12.822, 18.255], [-11.468, 15.146, 20.888], [-13.222, 13.536, 20.604], [-11.47, 15.822, 18.525], [-9.69, 12.823, 18.283], [-7.92, 15.14, 20.908], [-9.699, 13.55, 20.612], [-7.922, 15.81, 18.558], [-6.193, 8.219, 18.283], [-4.403, 10.514, 20.896], [-6.177, 8.916, 20.62], [-4.402, 11.173, 18.543], [-6.172, 12.794, 18.259], [-4.413, 15.128, 20.925], [-6.168, 13.529, 20.62], [-4.41, 15.805, 18.579], [-0.013, -0.145, 15.281], [0.444, 3.174, 15.217], [-2.621, 1.762, 15.156], [-2.154, 4.995, 15.351], [-5.22, 3.729, 15.203], [-4.633, 6.978, 15.19], [-7.678, 5.788, 15.236], [-9.561, 5.958, 12.447], [1.541, 4.642, 12.447], [-1.487, 3.326, 12.447], [-4.514, 2.01, 12.447], [-4.01, 5.3, 12.447], [-7.038, 3.984, 12.447], [-6.533, 7.275, 12.447], [2.073, 2.704, 9.738], [-0.955, 1.387, 9.738], [-0.45, 4.678, 9.738], [-3.478, 3.362, 9.738], [-2.973, 6.652, 9.738], [-6.001, 5.336, 9.738], [-9.029, 4.02, 9.738], [-7.488, 8.662, 6.98], [0.082, 2.739, 6.98], [-2.946, 1.423, 6.98], [-2.441, 4.713, 6.98], [-5.469, 3.397, 6.98], [-4.965, 6.688, 6.98], [-7.992, 5.372, 6.98]]}}, {"contact_thickness": "5 planes", "contact_strains": [-0.0008, -0.0216], "area_A2": 65.09, "weight": 0.5, "values": {"electron_barrier_eV": 0.862, "hole_barrier_eV": 1.538, "work_function_of_slab_underside_eV": 3.99, "vacuum_level_change_on_adding_sheet_eV": 0.151, "rigid_work_of_separation_J_per_m2": 0.478, "spacing_between_outer_planes_A": 3.081}, "largest_force_eV_per_A": 0.033, "structure_from_learned_potential": {"cell_A": [[3.532, 4.607, 0.0], [-10.597, 4.607, 0.0], [0.0, 0.0, 30.687]], "symbols": ["Ge", "Ge", "S", "S", "Ge", "Ge", "S", "S", "Ge", "Ge", "S", "S", "Ge", "Ge", "S", "S", "In", "In", "In", "In", "In", "In", "In", "In", "In", "In", "In", "In", "In", "In", "In", "In", "In", "In", "In", "In", "In", "In", "In", "In", "In", "In", "In", "In", "In", "In", "In", "In", "In", "In", "In"], "positions_A": [[-8.14, 8.898, 20.967], [-6.415, 11.27, 23.618], [-8.156, 9.644, 23.304], [-6.409, 11.917, 21.253], [-4.617, 8.876, 21.038], [-2.853, 11.24, 23.67], [-4.639, 9.672, 23.334], [-2.855, 11.894, 21.32], [-1.147, 4.288, 21.006], [0.659, 6.606, 23.65], [-1.121, 5.016, 23.332], [0.652, 7.247, 21.302], [-1.123, 8.843, 21.007], [0.634, 11.208, 23.686], [-1.117, 9.611, 23.342], [0.638, 11.861, 21.344], [-0.267, -0.269, 18.004], [0.424, 2.933, 17.891], [-2.6, 1.952, 17.936], [-1.871, 5.222, 18.176], [-4.988, 4.04, 18.027], [-4.586, 7.126, 17.834], [-7.717, 5.596, 18.329], [-9.561, 5.958, 15.209], [1.541, 4.642, 15.209], [-1.487, 3.326, 15.209], [-4.514, 2.01, 15.209], [-4.01, 5.3, 15.209], [-7.038, 3.984, 15.209], [-6.533, 7.275, 15.209], [2.073, 2.704, 12.474], [-0.955, 1.387, 12.474], [-0.45, 4.678, 12.474], [-3.478, 3.362, 12.474], [-2.973, 6.652, 12.474], [-6.001, 5.336, 12.474], [-9.029, 4.02, 12.474], [-7.488, 8.662, 9.758], [0.082, 2.739, 9.758], [-2.946, 1.423, 9.758], [-2.441, 4.713, 9.758], [-5.469, 3.397, 9.758], [-4.965, 6.688, 9.758], [-7.992, 5.372, 9.758], [-9.984, 5.407, 7.0], [1.118, 4.091, 7.0], [-1.91, 2.775, 7.0], [-1.405, 6.065, 7.0], [-4.433, 4.749, 7.0], [-7.46, 3.433, 7.0], [-6.956, 6.723, 7.0]]}, "structure_after_dft": {"cell_A": [[3.532, 4.607, 0.0], [-10.597, 4.607, 0.0], [0.0, 0.0, 30.687]], "symbols": ["Ge", "Ge", "S", "S", "Ge", "Ge", "S", "S", "Ge", "Ge", "S", "S", "Ge", "Ge", "S", "S", "In", "In", "In", "In", "In", "In", "In", "In", "In", "In", "In", "In", "In", "In", "In", "In", "In", "In", "In", "In", "In", "In", "In", "In", "In", "In", "In", "In", "In", "In", "In", "In", "In", "In", "In"], "positions_A": [[-8.125, 8.951, 21.104], [-6.383, 11.282, 23.726], [-8.144, 9.675, 23.44], [-6.389, 11.964, 21.369], [-4.622, 8.947, 21.111], [-2.858, 11.263, 23.745], [-4.631, 9.668, 23.452], [-2.85, 11.92, 21.4], [-1.1, 4.374, 21.121], [0.682, 6.662, 23.721], [-1.091, 5.059, 23.459], [0.684, 7.319, 21.365], [-1.102, 8.93, 21.116], [0.668, 11.268, 23.758], [-1.09, 9.66, 23.461], [0.67, 11.927, 21.414], [-0.05, 0.136, 18.022], [0.492, 3.346, 17.992], [-2.543, 2.142, 18.041], [-1.958, 5.43, 18.069], [-4.996, 4.184, 18.054], [-4.49, 7.415, 17.992], [-7.536, 6.091, 18.056], [-9.561, 5.958, 15.226], [1.541, 4.642, 15.226], [-1.487, 3.326, 15.226], [-4.514, 2.01, 15.226], [-4.01, 5.3, 15.226], [-7.038, 3.984, 15.226], [-6.533, 7.275, 15.226], [2.073, 2.704, 12.434], [-0.955, 1.387, 12.434], [-0.45, 4.678, 12.434], [-3.478, 3.362, 12.434], [-2.973, 6.652, 12.434], [-6.001, 5.336, 12.434], [-9.029, 4.02, 12.434], [-7.488, 8.662, 9.657], [0.082, 2.739, 9.657], [-2.946, 1.423, 9.657], [-2.441, 4.713, 9.657], [-5.469, 3.397, 9.657], [-4.965, 6.688, 9.657], [-7.992, 5.372, 9.657], [-9.984, 5.407, 6.888], [1.118, 4.091, 6.888], [-1.91, 2.775, 6.888], [-1.405, 6.065, 6.888], [-4.433, 4.749, 6.888], [-7.46, 3.433, 6.888], [-6.956, 6.723, 6.888]]}}], "run_times": ["starting structure from the learned potential PET-MAD, 2 runs (44 to 51 atoms): 30 to 37 s each on 16 vCPUs (Intel Xeon).", "r²SCAN+rVV10 relaxation in our DFT code, 2 runs (44 to 51 atoms): 207 to 518 s each on 16 vCPUs (AMD EPYC).", "r²SCAN+rVV10 single point in our DFT code, 2 runs (44 to 51 atoms): 133 to 216 s each on 16 vCPUs (AMD EPYC, Intel Xeon).", "r²SCAN+rVV10 single points on the whole and its two parts in our DFT code, 2 runs (44 to 51 atoms): 84 to 99 s each on 16 vCPUs (AMD EPYC, Intel Xeon)."]}